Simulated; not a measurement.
{"formula": "ZnIr2S4", "space_group": "Fd-3m", "property": "phonon spectrum", "method": {"name": "harmonic phonons by finite displacements in r²SCAN", "program": "The DFT code for the forces and phonopy 4.13 for the interpolation, with our own scripts for the force constants and sums", "known_error": "In our tests of r²SCAN on insulators without moments, the highest optical frequency at Γ, without any longitudinal shift, was typically 1.3% from the measured one (91 crystals) and the entropy at 298 K 1.2% (62), with nine in ten within about 6 and 4%, but one soft polar mode was 30% too low."}, "notes": ["The force constants are from frozen waves at 3 distinct wavevectors, on a superlattice that is at least 14 Å across.", "The LO–TO splitting is from Born charges and ε∞ found by perturbation theory with r²SCAN.", "The sums over the modes are given whether or not the crystal survives to each temperature, and leave out anharmonicity and thermal expansion.", "An instability between the calculated wavevectors could be missed, as could a weak one to a uniform strain.", "The Debye temperature is that of a Debye spectrum with the same mean frequency, and can lie far from the usual one, which rests on the sound waves.", "The dispersion's lines are in the reciprocal axes of the conventional cell, and run from Γ up to the wave that doubles the primitive cell. A point with * is interpolated, which is least sure for the lowest branches, and can make a real mode imaginary. At ζ = 0 the longitudinal modes have their shift for that direction.", "The values leave out spin–orbit coupling.", "The remaining notes are on the crystal's structure and ground state.", "The gap in r²SCAN is typically 20 to 30% too narrow, by our tests."], "structure": {"origin_choice": 2, "cell": {"a": 9.996}, "sites": [["Zn", "8a", 0.125, 0.125, 0.125], ["Ir", "16d", 0.5, 0.5, 0.5], ["S", "32e", 0.2633, 0.2633, 0.2633]], "relaxed_in": "r²SCAN", "starting_structure": "a calculated one from the Open Quantum Materials Database"}, "values": {"has_imaginary_modes": false, "highest_frequency_cm-1": 406, "optical_frequencies_at_gamma_cm-1": [111, 111, 111, 126, 126, 126, 127, 127, 127, 180, 180, 182, 182, 182, 227, 305, 305, 305, 320, 320, 320, 320, 320, 326, 326, 326, 336, 336, 345, 345, 345, 359, 359, 359, 361, 387, 387, 387, 404], "frequencies_at_zone_boundary_cm-1": {"L": [66, 66, 96, 96, 103, 115, 123, 123, 131, 134, 147, 147, 148, 148, 161, 180, 180, 209, 289, 289, 303, 304, 304, 321, 321, 324, 330, 338, 338, 341, 346, 346, 348, 352, 355, 355, 362, 362, 382, 382, 401, 406], "X": [89, 89, 90, 90, 123, 123, 124, 124, 145, 145, 146, 146, 147, 147, 148, 148, 196, 196, 299, 299, 300, 300, 304, 304, 314, 314, 327, 327, 337, 337, 339, 339, 351, 351, 356, 356, 369, 369, 382, 382, 403, 403]}, "dispersion_cm-1": {"(ζ, 0, 0)": {"ζ = 0": [0, 0, 0, 111, 111, 111, 126, 126, 126, 127, 127, 131, 180, 180, 182, 182, 183, 227, 305, 305, 305, 320, 320, 320, 320, 320, 326, 326, 330, 336, 336, 345, 345, 345, 359, 359, 360, 361, 387, 387, 387, 404], "ζ = 1/2*": [47, 47, 78, 107, 107, 121, 123, 124, 124, 131, 131, 134, 170, 170, 170, 172, 185, 217, 297, 297, 303, 310, 313, 313, 313, 314, 328, 330, 340, 340, 344, 348, 349, 349, 354, 354, 356, 366, 385, 385, 397, 404], "ζ = 1": [89, 89, 90, 90, 123, 123, 124, 124, 145, 145, 146, 146, 147, 147, 148, 148, 196, 196, 299, 299, 300, 300, 304, 304, 314, 314, 327, 327, 337, 337, 339, 339, 351, 351, 356, 356, 369, 369, 382, 382, 403, 403]}, "(ζ, ζ, 0)": {"ζ = 0": [0, 0, 0, 111, 111, 111, 126, 126, 126, 127, 127, 131, 180, 180, 182, 182, 183, 227, 305, 305, 305, 320, 320, 320, 320, 320, 326, 326, 330, 336, 336, 345, 345, 345, 359, 359, 360, 361, 387, 387, 387, 404], "ζ = 1/2*": [63, 67, 97, 99, 110, 117, 123, 124, 129, 130, 130, 143, 148, 168, 172, 175, 176, 209, 294, 294, 297, 302, 309, 315, 319, 321, 321, 336, 337, 344, 344, 347, 349, 352, 356, 359, 359, 360, 383, 384, 402, 403], "ζ = 1": [89, 89, 90, 90, 123, 123, 124, 124, 145, 145, 146, 146, 147, 147, 148, 148, 196, 196, 299, 299, 300, 300, 304, 304, 314, 314, 327, 327, 337, 337, 339, 339, 351, 351, 356, 356, 369, 369, 382, 382, 403, 403]}, "(ζ, ζ, ζ)": {"ζ = 0": [0, 0, 0, 111, 111, 111, 126, 126, 126, 127, 127, 131, 180, 180, 182, 182, 183, 227, 305, 305, 305, 320, 320, 320, 320, 320, 326, 326, 330, 336, 336, 345, 345, 345, 359, 359, 360, 361, 387, 387, 387, 404], "ζ = 1/4*": [38, 38, 71, 107, 109, 109, 124, 124, 127, 130, 130, 134, 170, 170, 176, 181, 181, 219, 295, 295, 304, 313, 313, 317, 317, 322, 329, 332, 332, 343, 344, 344, 353, 354, 354, 356, 356, 356, 385, 385, 396, 404], "ζ = 1/2": [66, 66, 96, 96, 103, 115, 123, 123, 131, 134, 147, 147, 148, 148, 161, 180, 180, 209, 289, 289, 303, 304, 304, 321, 321, 324, 330, 338, 338, 341, 346, 346, 348, 352, 355, 355, 362, 362, 382, 382, 401, 406]}}, "density_of_states": {"bin_width_cm-1": 25, "percent_of_modes": [0, 1, 2, 5, 9, 12, 7, 4, 2, 0, 0, 6, 13, 16, 13, 5, 4]}, "mean_frequency_cm-1": 252, "mean_frequency_by_element_cm-1": {"Zn": 140, "Ir": 159, "S": 326}, "debye_temperature_of_the_mean_frequency_K": 483, "widest_gap_cm-1": 62, "branch_groups": [{"branches": 18, "range_cm-1": [0, 227], "kinetic_energy_percent": {"Ir": 59, "Zn": 32}}, {"branches": 20, "range_cm-1": [289, 370], "kinetic_energy_percent": {"S": 92}}, {"branches": 4, "range_cm-1": [382, 406], "kinetic_energy_percent": {"S": 98}}], "zero_point_energy_meV_per_atom": 46.8, "vibrational_free_energy_meV_per_atom": {"50 K": 47, "100 K": 44, "200 K": 32, "298 K": 11, "600 K": -95, "1000 K": -294}, "vibrational_entropy_J_per_K_mol_atoms": {"50 K": 1.7, "100 K": 6.6, "200 K": 16.8, "298 K": 25.0, "600 K": 41.1, "1000 K": 53.6}, "isochoric_heat_capacity_J_per_K_mol_atoms": {"50 K": 4.0, "100 K": 10.6, "200 K": 18.7, "298 K": 21.7, "600 K": 24.1, "1000 K": 24.6}, "isochoric_specific_heat_at_298_K_J_per_g_K": 0.263, "mean_on_site_force_constant_N_per_m": {"Zn": 86, "Ir": 349, "S": 209}, "rms_displacement_along_one_axis_at_298_K_Å": {"Zn": 0.088, "Ir": 0.057, "S": 0.067}, "rms_displacement_along_one_axis_at_0_K_Å": {"Zn": 0.045, "Ir": 0.026, "S": 0.043}}, "ground_state": {"method": "r²SCAN", "program": "dft", "energy_above_hull_meV_per_atom": 3, "magnetic_order": "none"}, "notes_on_the_results": {"notes": ["The optical frequencies at Γ are without the shift of the longitudinal modes, which takes none above the highest.", "The zone's boundary is listed only where a wave doubles the cell. The softest mode there has 72% of its kinetic energy on Ir and 21% on S, and moves the atoms mostly across the wavevector."]}, "run_times": {"this_property": ["r²SCAN single point (14 atoms, 128 k-points): 10 s on 4 vCPUs (AMD EPYC).", "r²SCAN single point, 14 runs: from 11 s (14 atoms, 128 k-points) to 30 s (28 atoms, 64 k-points) on 16 vCPUs (AMD EPYC), summing to 5.5 min.", "r²SCAN DFPT permittivity and Born charges with their ground state (14 atoms, 5×5×5 k-mesh, further k-points of its own for the field's response): 16 s on 16 vCPUs (AMD EPYC).", "phonopy, phonon spectrum and thermal properties from given force constants (14 atoms): 4 s on 4 vCPUs (Intel Xeon).", "phonopy, phonon density of states from given force constants (14 atoms): 3 s on 4 vCPUs (Intel Xeon).", "phonopy, phonon dispersion from given force constants (14 atoms): 2 s on 4 vCPUs (Intel Xeon).", "Together these used 93 vCPU-minutes."]}}